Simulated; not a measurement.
{"formula": "Sr3Au8Al3", "space_group": "C2/m", "property": "relaxed structure and formation energy", "method": {"name": "r²SCAN", "program": "our DFT code", "known_error": "On alloys and other crystals with few anions or none in our tests, it missed measured formation enthalpies by 0.05 eV per atom and volumes by 1.5% on average. Its competing phases and elements may have used any of our builds. Put on one zero, their energies agreed within 0.13 meV per atom in nine of ten, but about one magnetic run in fifty ended in another state."}, "notes": ["A learned potential took the relaxation's first steps, and DFT finished it. No distortion of lower symmetry was looked for, except any that an order of spins or orbitals brings, so the crystal may be unstable against one.", "The values with spin–orbit coupling rest on a further run, with no atom moved. All the others leave it out. In our tests on six compounds, our DFT code and VASP differed by 0.01 eV per atom on average in the coupling's effect on the formation energy.", "The hull is built from a list of measured and predicted phases of these elements, in the same method. Most of those were relaxed by a learned potential and then loosely by DFT, which in a few left the potential's cell as it was.", "In our tests the cohesive energies of 22 transition metals missed by 0.4 eV per atom on average, and a compound carries its elements' errors in proportion.", "The states at the Fermi level are averaged over about 0.1 eV.", "A label such as Sr1 counts that element's sites, in the structure's order.", "The formation energy is relative to fcc Sr (ferromagnetic in r²SCAN, unlike the real metal; the moments lower that metal by about 8 meV per Sr atom), fcc Au and fcc Al.", "Our list of phases has no other structure of this formula, so none was compared."], "structure": {"cell": {"a": 16.812, "b": 4.521, "c": 9.228, "beta": 120.06}, "sites": [["Sr", "2a", 0, 0, 0], ["Sr", "4i", 0.2946, 0, 0.3483], ["Au", "4i", 0.1068, 0, 0.3807], ["Au", "4i", 0.1402, 0, 0.8376], ["Au", "4i", 0.359, 0, 0.7664], ["Au", "4i", 0.4799, 0, 0.3128], ["Al", "2c", 0, 0, 0.5], ["Al", "4i", 0.3193, 0, 0.9988]], "relaxed_in": "r²SCAN", "before_relaxation": {"source": "a calculated one from the Alexandria database", "space_group": "C2/m", "cell": {"a": 16.958, "b": 4.617, "c": 9.222, "beta": 120.74}, "sites": [["Sr", "2a", 0, 0, 0], ["Sr", "4i", 0.2935, 0, 0.3406], ["Au", "4i", 0.1108, 0, 0.3894], ["Au", "4i", 0.1419, 0, 0.8406], ["Au", "4i", 0.3585, 0, 0.7619], ["Au", "4i", 0.482, 0, 0.3124], ["Al", "2c", 0, 0, 0.5], ["Al", "4i", 0.3231, 0, 0.9995]]}}, "values": {"formation_energy_eV_per_atom": -0.688, "energy_above_hull_meV_per_atom": 33, "cohesive_energy_eV_per_atom": 3.8, "band_gap_eV": 0.0, "states_at_fermi_level_per_eV_per_atom": 0.38, "unenhanced_sommerfeld_coefficient_mJ_per_K2_per_mol_of_atoms": 0.9, "density_g_per_cm3": 10.5, "volume_Å3_per_atom": 21.68, "magnetic_order": "none", "formation_energy_with_spin_orbit_eV_per_atom": -0.7, "band_gap_with_spin_orbit_eV": 0.0, "states_at_fermi_level_with_spin_orbit_per_eV_per_atom": 0.36, "dimensions_of_bonding": 3, "is_polar": false, "nearest_neighbours_Å": {"Au–Al": 2.53, "Sr–Au": 3.04}, "neighbours": {"Sr1": "8 Au (2 at 3.04, 4 at 3.20 and 2 at 3.37 Å)", "Sr2": "10 Au at 3.16 to 3.50 Å and 3 Al (1 at 3.45 and 2 at 3.59 Å)", "Au1": "1 Al at 2.53 Å, 4 Au (2 at 2.84 and 2 at 2.95 Å) and 4 Sr (1 at 3.04, 2 at 3.16 and 1 at 3.32 Å)", "Au2": "4 Al (3 at 2.61 and 1 at 2.81 Å), 2 Au at 2.88 Å and 3 Sr (2 at 3.34 and 1 at 3.37 Å)", "Au3": "1 Al at 2.54 Å, 3 Au (2 at 2.84 and 1 at 3.14 Å) and 5 Sr (2 at 3.19, 2 at 3.20 and 1 at 3.45 Å)", "Au4": "3 Al (2 at 2.76 and 1 at 2.80 Å), 6 Au at 2.88 to 3.17 Å and 2 Sr at 3.29 and 3.50 Å", "Al1": "8 Au (2 at 2.53, 4 at 2.76 and 2 at 2.81 Å)", "Al2": "5 Au (1 at 2.54, 3 at 2.61 and 1 at 2.80 Å), 2 Al at 3.26 Å and 3 Sr (1 at 3.45 and 2 at 3.59 Å)"}, "lowest_mixture_of_other_formulas": [{"formula": "Sr2Au6Al3", "space_group": "R-3c", "share_of_atoms": 0.786, "formation_energy_eV_per_atom": -0.702, "structure_is_by_analogy": true}, {"formula": "SrAu2", "space_group": "Imma", "share_of_atoms": 0.214, "formation_energy_eV_per_atom": -0.793, "structure_is_from": "the Materials Project"}], "energy_above_that_mixture_meV_per_atom": 33}, "notes_on_the_results": {"notes": ["No lower state came from starting with parallel spins."]}, "run_times": {"relaxation_and_ground_state": ["The learned potential PET-MAD, first guess at the structure, which DFT may not use (14 atoms): 9 s on 4 vCPUs (Intel Xeon).", "Our DFT code, r²SCAN single point, 2 runs (14 atoms): 15 s (120 k-points, light settings) and 17 s (36 k-points, spin-polarised) on 4 vCPUs (AMD EPYC).", "Our DFT code, r²SCAN single point, 3 runs (14 atoms): from 10 s (120 k-points, spin-polarised, light settings) to 18 s (324 k-points) on 16 vCPUs (AMD EPYC), summing to 38 s.", "Our DFT code, r²SCAN relaxation (14 atoms, 135 k-points, 5 steps): 16 s on 16 vCPUs (AMD EPYC).", "Our DFT code, r²SCAN single point with band energies (14 atoms, 144 k-points, bands at 225 k-points): 27 s on 16 vCPUs (AMD EPYC).", "Our DFT code, r²SCAN single point with density of states (14 atoms, 80 k-points, 640-point k-mesh for the density of states): 17 s on 16 vCPUs (AMD EPYC).", "Our DFT code, r²SCAN+SOC single point with density of states (14 atoms, 80 k-points, 640-point k-mesh for the density of states): 87 s on 16 vCPUs (AMD EPYC).", "Together these used 52 vCPU-minutes."]}}